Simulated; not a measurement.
{"formula": "IrAs3", "space_group": "Im-3", "property": "point defect", "of": {"defect": "Ge on As's site"}, "method": {"name": "DD-RSH-CAM supercell at one k-point, with the atoms held where r²SCAN left them after a search in PBEsol, and corrected for its size", "program": "VASP 6.6.1, with our DFT code for the band gap and the permittivities, and pydefect 0.10.1 for the correction", "known_error": "Four deep acceptors' levels were 0.4 to 1.2 eV deeper than measured."}, "notes": ["Those differ slightly, which adds to the error of any difference between the runs, and can by itself fail a check.", "Charges from +1 to −1 were calculated, in a supercell of 64 atoms whose images lie 12.0 Å apart. There, at one mean-value k-point, away from Γ, VASP relaxed eight defect structures with PBEsol, and then, with r²SCAN, the best at each charge that the defect held. A relaxation stops, often at its first step in the second functional, once it is predicted to gain under 4 meV more in the first or 8 meV in the second, and that gain is counted. One that runs out of steps may have up to 50 meV left. The size correction (after Kumagai and Oba) uses a static permittivity of 18.9, from our DFT code's perturbation theory with r²SCAN. That functional gives this crystal a direct gap of only 0.39 eV, so the permittivity is a rough one, from a coarse k-mesh that avoids the points of high symmetry.", "This method can miss carriers that trap themselves on low-spin Co in its oxides, so it may miss one on Ir here, and a shallow level may in truth be deep.", "Only the nearest neighbours are listed, so longer bonds may be left out.", "A shallow level's depth isn't the hybrid's own, since the model takes its mass and permittivity from the study in r²SCAN."], "caution": "Some of these results are doubtful; see the notes after them.", "values": {"host_band_gap_eV": 0.51, "stable_charges": [0, -1], "transition_levels": [{"charges": "0/-1", "above_valence_band_eV": 0.0, "below_conduction_band_eV": 0.51, "kind": "shallow acceptor"}]}, "structure": {"cell": {"a": 8.514}, "sites": [["Ir", "8c", 0.25, 0.25, 0.25], ["As", "24g", 0, 0.1451, 0.3479]], "relaxed_in": "r²SCAN", "starting_structure": "a measured one from the Crystallography Open Database"}, "ground_state": {"method": "r²SCAN", "program": "our DFT code", "energy_above_hull_meV_per_atom": 0, "magnetic_order": "none"}, "notes_on_the_results": {"notes": ["VASP then ran DD-RSH-CAM on two of the defect's structures and on the perfect cell, with the atoms held. Those are the states that were stable in r²SCAN or might become so, and the hybrid hasn't tested any other charge. The valence-band top is the perfect cell's highest level, moved by r²SCAN's step from its k-point to the true top, and the gap of 0.5 eV is DD-RSH-CAM's by our DFT code. These values leave out spin–orbit coupling, which widens the ground state's gap by 0.03 eV. DD-RSH-CAM's share of exact exchange falls from 100% at short range to 6% at long range, which is the inverse of the crystal's electronic permittivity, and is half way between at 0.4 Å. Where a band edge is made of d levels whose shell isn't full, DD-RSH-CAM's gap can be far too wide: by 1 to 3 eV in the monoxides from MnO to NiO (Liu et al., 2020, J. Phys.: Condens. Matter 32, 015502). In our tests it is 0.7 eV too wide in TiO₂, whose shell is empty, and in LiCoO₂, whose cobalt has no moment, it is 6.5 eV where HSE06 gives 4.2.", "As the Fermi level rises through the gap, the defect's charge goes from 0 to −1. (0/−1) is shallow: no deeper state of its hole was found, and a hydrogen-like model with a calculated band mass of 0.089 free-electron masses binds it by under 0.01 eV. No positive state was found to be stable in the gap.", "Counting from the valence-band top, the study from r²SCAN's energies, in HSE06's gap of 0.8 eV, has (0/−1) shallow, under 0.01 eV from the valence-band top by a hydrogen-like model.", "At a charge of −1, it has 2 Ir at 2.46 Å and 2 As at 2.46 to 2.58 Å, where As had 2 Ir at 2.45 Å and 2 As at 2.47 to 2.59 Å.", "In DD-RSH-CAM some of the charge is in a band at a charge of 0, so that state is left out.", "These further numbers aren't settled. A state at a charge of 0 isn't counted, since some of the charge is in a band. If it is counted, then by DD-RSH-CAM's own states, at 0 and −1, (0/−1) lies 0.74 eV inside the valence band. The energy of so spread a hole depends on the cell. At its one k-point, the perfect crystal's highest filled level lies 1.03 eV below the valence-band top, and the hole gains up to 0.11 eV by exchange with itself.", "The remaining notes are on the crystal's structure and ground state.", "In r²SCAN, a gap as narrow as this crystal's is often half the real one, or less."]}, "run_times": {"this_property": ["Our DFT code, r²SCAN DFPT permittivity and Born charges with their ground state (16 atoms, 5×5×5 k-mesh, 9×9×9 k-mesh for the density and further k-points of its own for the field's response): 80 s on 16 vCPUs (AMD EPYC).", "Our DFT code, RPA@r²SCAN dielectric matrix at one q-point with its ground state (16 atoms, 2 k-points, 1,287 empty bands, 150 eV screening cutoff): 42 s on 16 vCPUs (AMD EPYC).", "Our DFT code, DD-RSH-CAM single point (16 atoms, 4×4×4 k-mesh): 76 s on 16 vCPUs (AMD EPYC).", "Our DFT code, r²SCAN single point (16 atoms, 3×3×3 k-mesh): 6 s on 4 vCPUs (AMD EPYC).", "Our DFT code, HSE06 single point (16 atoms, 4×4×4 k-mesh): 39 s on 16 vCPUs (AMD EPYC).", "Our DFT code, r²SCAN single point with band energies (16 atoms, 4×4×4 k-mesh, bands at 4 k-points): 13 s on 4 vCPUs (AMD EPYC).", "Our DFT code, r²SCAN DFPT permittivity and Born charges with their ground state (16 atoms, 3×3×3 k-mesh): 4.1 min on 16 vCPUs (AMD EPYC).", "Our DFT code, r²SCAN DFPT Γ-point phonons with their ground state (16 atoms, 3×3×3 k-mesh): 8.6 min on 16 vCPUs (AMD EPYC).", "pydefect, finite-size charge corrections, 8 runs: 2 s each on 4 vCPUs (Intel Xeon), summing to 16 s.", "Its runs, timed or not, include those on the perfect crystal, and the semilocal search for the defect's structures."]}}